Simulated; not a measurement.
{"formula": "Sr2MnRh4Sb3", "space_group": "P-4m2", "property": "magnetic moments under pressure", "method": {"name": "r²SCAN, from cells of slightly less and more volume with the shape and atoms relaxed, at 0 K", "program": "dft", "known_error": "In our tests of r²SCAN on three strongly magnetic metals, the net moment's fall with pressure was within 12% of the measured one in two of them, but three times too small in YFe₂, and in 29 crystals whose d ln m/d ln V was 1 or more, another meta-GGA found no magnetic order in half, and typically differed by a factor of two in the rest."}, "notes": ["The values leave out spin–orbit coupling.", "The remaining notes are on the crystal's structure and ground state.", "r²SCAN can give a metal moments that are too large, or that the real one lacks, and can choose the wrong order."], "values": {"log_moment_slope_with_log_volume": 0.35, "hydrostatic_bulk_modulus_GPa": 104}, "structure": {"cell": {"a": 4.421, "c": 10.858}, "sites": [["Sr", "2g", 0, 0.5, 0.2471], ["Mn", "1a", 0, 0, 0], ["Rh", "1c", 0.5, 0.5, 0.5], ["Rh", "1d", 0, 0, 0.5], ["Rh", "2g", 0, 0.5, 0.8738], ["Sb", "1b", 0.5, 0.5, 0], ["Sb", "2g", 0, 0.5, 0.6334]], "relaxed_in": "r²SCAN", "starting_structure": "a calculated one from the Alexandria database"}, "ground_state": {"method": "r²SCAN", "program": "dft", "energy_above_hull_meV_per_atom": 3, "magnetic_order": "antiferromagnetic"}, "notes_on_the_results": {"notes": ["With 2% less and more volume (steps of 0.02 in ln V), and the shape and atoms relaxed, in the same magnetic order, the pressure changes by +2.17 and −1.97 GPa, which is a bulk modulus of 104 GPa. Each 1% of volume changes a by 0.40% and c by 0.19%.", "The integral of the spin density's size, which is 0.51 μB per atom, changes by −0.72% when squeezed and by +0.67% when stretched, so d ln m/d ln V is 0.35."]}, "run_times": {"this_property": ["r²SCAN relaxation in a fixed cell, 5 runs (20 atoms, 243 k-points, spin-polarised): from 31 s (1 step) to 90 s (3 steps) on 16 vCPUs, summing to 5.0 min."]}}